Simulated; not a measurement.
{"formula": "CaMgNi2Ge2", "space_group": "P-3m1", "property": "optical response and colour of a metal", "method": {"name": "r²SCAN", "program": "dft", "known_error": "In our tests on 21 metals, its reflectance near 633 nm missed the measured one by 4 percentage points in the median, but by 19 to 28 in copper, TiN and AuAl₂, and in an earlier test by 38 in VN."}, "notes": ["The spectrum is that of independent particles, without local fields or spin–orbit coupling. The free electrons' damping isn't calculated, but taken as 0.1 eV. The transitions between bands are smeared by 0.1 eV, and their lifetimes, which would smooth peaks and dips, are left out.", "A reflectance is a flat surface's at normal incidence, and the colour is that of its mirror reflection in daylight. They and ε are means over polarisations. The film is free-standing and has that mean ε, and the sunlight is AM1.5G. The sphere is far smaller than the wavelength, and a value for a range is a mean over photon energy. The dip is the lowest clear local minimum from 390 to 750 nm, and its place is only rough.", "The lowest plasmon is taken as the first energy at which ε₁ rises through zero with an ε₂ under 2, or under 5 if that zero is sharp. The strongest peak of energy loss can lie far higher. Over 8 eV ε₁ often grazes zero, so the plasmon can be many eV wide, and another zero could have counted. Its energy hasn't been tested against measurement."], "structure": {"cell": {"a": 4.136, "c": 6.885}, "sites": [["Ca", "1a", 0, 0, 0], ["Mg", "1b", 0, 0, 0.5], ["Ni", "2d", "1/3", "2/3", 0.3511], ["Ge", "2d", "1/3", "2/3", 0.7111]], "relaxed_in": "r²SCAN", "starting_structure": "a calculated one from the Alexandria database"}, "values": {"unscreened_plasma_energy_of_free_electrons_eV": 4.98, "least_unscreened_plasma_energy_over_polarisations_eV": 2.45, "polarisation_of_plasmon_and_onset": "across c", "lowest_plasmon_eV": 15.41, "interband_onset_eV": null, "reflectance_percent": {"450 nm": 34, "550 nm": 47, "633 nm": 56, "650 nm": 57}, "permittivity_at_633_nm": {"ε1": -5.0, "ε2": 12}, "dip_in_reflectance": {"wavelength_nm": 460, "reflectance_percent": 34}, "interband_ε2": {"0.5 eV": 34, "0.75 eV": 34, "1 eV": 19, "1.25 eV": 14, "1.5 eV": 14, "2 eV": 11, "3 eV": 6.9, "5 eV": 8.8}, "plasmonic_quality_−ε1/ε2_at_633_nm": 0.43, "colour_CIELAB": {"L*": 74, "a*": 4, "b*": 15, "C*": 16}, "sunlight_absorbed_by_an_opaque_piece_percent": 43, "daylight_through_a_10_nm_film_percent": 44, "width_of_hyperbolic_range_eV": 0.09, "absorption_of_a_small_sphere_in_water_um2_per_um3": {"400 to 700 nm": 25, "700 to 1350 nm": 6.3}, "mean_interband_ε2_from_800_to_2500_nm": 23}, "ground_state": {"method": "r²SCAN", "program": "dft", "energy_above_hull_meV_per_atom": 19, "magnetic_order": "none"}, "notes_on_the_results": {"notes": ["The free electrons' plasma energy is 4.98 eV (5.9 across c and 2.5 along c). The plasmon is given for light polarised across c, where the crystal conducts best. That polarisation's ε₁ first rises through zero at 3.17 eV, but with an ε₂ of 7.5 that is too damped to count as a plasmon. The lowest zero that is sharp, or has little loss, is the plasmon at 15.41 eV.", "Up to 8 eV, the mean ε₂ of the transitions between bands has local peaks of 36 at 0.6 eV and 9.3 at 3.6 eV. For light polarised across c, the ε₂ of the transitions between bands is already over 1 at 0.3 eV, the lowest energy that is looked at, so no onset is given. A clear window, in which it stays under 1 just above the plasmon, is looked for only where the plasmon lies under 5 eV.", "At 633 nm, depending on the polarisation, it reflects 59% across c and 51% along c, a contrast of 8 points.", "Between 0.5 and 5 eV, a small sphere of it in water absorbs with its most prominent peak at 2.44 eV, where its cross-section for each volume is 31 μm² per μm³ and ε is −1.9 + 7.8i for the polarisation that absorbs most. By 5 eV that cross-section has risen further, to 52. The sphere's plasmon needs ε₁ near −3.5 and a small ε₂.", "From 0.61 eV to 0.70 eV the crystal is hyperbolic: ε₁ is negative for one polarisation and positive for another, and in both larger in size than ε₂. The loss matters least at 0.64 eV, where ε is −67 + 61i across c and 15 + 14i along c. Its lower end is set by the positive ε₁, and just beyond it ε is 13 + 13i along c. Its upper end is set by the positive ε₁, and just beyond it ε is 18 + 18i along c."]}, "run_times": {"this_property": ["r²SCAN single point with independent-particle optics (6 atoms, 756 k-points, 90 bands, k·p interpolation between the k-points): 75 s on 4 vCPUs (AMD EPYC)."]}}